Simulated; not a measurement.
{"formula": "K2HgBr4", "space_group": "Pbam", "property": "refractive index and optical absorption", "method": {"name": "r²SCAN+rVV10 by independent particles, moved to HSE06's gap, without excitons, local fields, phonons or spin–orbit coupling", "program": "dft", "known_error": "In our tests on 54 crystals with direct gaps over 1.2 eV, it missed the refractive index measured below the gap by 3% on average, while Abbe numbers were about a quarter too high, and absorption near the edge was often only half the measured."}, "notes": ["If p, d or f levels of Hg form a band edge, spin–orbit coupling mixes them, which can brighten a weak or forbidden transition, though not one that parity forbids, and can shrink the spread between polarisations.", "The onsets share the error of HSE06's gap. In our tests on 150 semiconductors to which it gave 1 to 4 eV, HSE06 missed the measured gap by 0.3 eV on average, and was up to about 1 eV too narrow in ionic ones.", "The remaining notes are on the crystal's structure and ground state.", "The gap of a halide in r²SCAN+rVV10 is typically 25 to 35% too narrow, by our tests."], "caution": "Some of these results are doubtful; see the notes after them.", "structure": {"cell": {"a": 8.118, "b": 12.317, "c": 4.579}, "sites": [["K", "4g", 0.0932, 0.3213, 0], ["Hg", "2b", 0, 0, 0.5], ["Br", "4g", 0.2298, 0.0604, 0], ["Br", "4h", 0.1211, 0.8049, 0.5]], "relaxed_in": "r²SCAN+rVV10", "starting_structure": "a guess, made by putting other elements into another crystal's structure, and relaxing or resizing it with learned potentials"}, "values": {"refractive_index_at_long_wavelengths": 1.86, "electronic_permittivity": 3.45, "refractive_index_at_589_nm": 1.93, "refractive_index_at_589_nm_by_polarisation": {"along a": 1.88, "along b": 1.99, "along c": 1.91}, "birefringence_at_long_wavelengths": 0.091, "birefringence_at_589_nm": 0.109, "abbe_number": 16, "onset_of_direct_absorption_at_1_per_μm_eV": 3.52, "onset_above_band_gap_eV": 0.61, "onset_of_direct_absorption_at_10_per_μm_eV": 3.78, "direct_absorption_at_589_nm_per_μm": 0, "efficiency_of_an_ideal_solar_cell_0.5_μm_thick_by_direct_absorption_percent": 1.3}, "ground_state": {"method": "r²SCAN+rVV10", "program": "dft", "energy_above_hull_meV_per_atom": 11, "magnetic_order": "none"}, "notes_on_the_results": {"notes": ["Every transition is moved up by 0.71 eV, which makes the least direct gap 3.17 eV, as in HSE06. The band gap in HSE06 is 2.91 eV, and without phonons nothing is absorbed between the two.", "The transition across r²SCAN+rVV10's least direct gap, at Γ, is forbidden or nearly so: its Kane energy 2|p|²/m is under 0.01 eV. The first transition at that point whose mean Kane energy is 1 eV or more lies 0.42 eV higher.", "Direct absorption that is under 1 per μm, but can still matter in a thick piece, begins at the least direct gap of 3.17 eV.", "Some polarisation reaches 1 per μm at 3.38 eV, and at 3.67 eV all of them do, a spread of 0.29 eV. By axis, it is first reached at 3.67 eV along a, 3.55 eV along b and 3.38 eV along c.", "Up to 10 eV, the mean ε₂, smoothed by 0.1 eV, has peaks of 2.6 at 4.4 eV, 4.5 at 6.3 eV and 4.0 at 8.6 eV.", "Sunlight (AM1.5G) offers 2.4 mA/cm² above the band gap of 2.91 eV, of which a film 500 nm thick on a mirror, with no reflection at its front, absorbs 0.6 by direct transitions. With only the radiative loss of a perfect absorber with that gap, a film's efficiency would be 1.3%.", "Spin–orbit coupling, which is left out, narrows the least direct gap by 0.07 eV, and may move the onsets by as much."]}, "run_times": {"this_property": ["HSE06 single point with band energies (14 atoms, 30 k-points, bands at 7 k-points): 20 s on 32 vCPUs (Intel Xeon).", "r²SCAN+rVV10 single point with independent-particle optics (14 atoms, 36 k-points, 18-point k-mesh for the optics, 145 bands, k·p interpolation between the k-points): 1.9 min on 4 vCPUs (Intel Xeon).", "r²SCAN+rVV10 single point with independent-particle optics (14 atoms, 36 k-points, 1 k-point for the optics, 28 empty bands): 46 s on 4 vCPUs (Intel Xeon).", "Together these used 21 vCPU-minutes."]}}